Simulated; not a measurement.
{"formula": "ZnPt3O6", "space_group": "Cmmm", "property": "point defect", "of": {"defect": "interstitial H"}, "method": {"name": "HSE06 supercell at one k-point, with the atoms held where r²SCAN left them after a search in PBEsol, and corrected for its size", "program": "VASP 6.6.1, with our DFT code for the band gap and the permittivities, our DFT code for the step to the valence-band top, and pydefect 0.10.1 for the correction", "known_error": "Hydrogen's levels were 0.09 eV from measured ones on average in eight semiconductors. Any check of this hybrid's levels against measurement, here or in the notes, used r²SCAN's step from the supercell's highest filled level to the valence-band top. None was repeated with the hybrid's own step, which is used here. That step is calculated in our DFT code, and is taken to be the same in VASP."}, "notes": ["Charges from +1 to −1 were calculated, in a supercell of 80 atoms whose images lie 9.5 Å apart. There, at one mean-value k-point, away from Γ, VASP relaxed 13 defect structures with PBEsol, and then, with r²SCAN, the best at each charge that the defect held. A relaxation stops, often at its first step in the second functional, once it is predicted to gain under 4 meV more in the first or 8 meV in the second, and that gain is counted. One that runs out of steps may have up to 50 meV left. The size correction (after Kumagai and Oba) uses a static permittivity of 13.4 to 19.5 by axis.", "Only its likeliest places were calculated, so a lower one may have been missed. Only the nearest neighbours are listed, so longer bonds may be left out.", "The remaining notes are on the crystal's structure and ground state.", "The gap of an oxide of Zn, Cd, In or tetravalent Sn in r²SCAN is often half the real one."], "caution": "Some of these results are doubtful; see the notes after them.", "structure": {"cell": {"a": 7.112, "b": 9.937, "c": 3.173}, "sites": [["Zn", "2a", 0, 0, 0], ["Pt", "2b", 0.5, 0, 0], ["Pt", "4f", 0.25, 0.25, 0.5], ["O", "4j", 0, 0.1493, 0.5], ["O", "8p", 0.211, 0.3722, 0]], "relaxed_in": "r²SCAN", "starting_structure": "a calculated one from the Materials Project"}, "values": {"host_band_gap_eV": 1.23, "stable_charges": [1, 0], "transition_levels": [{"charges": "+1/0", "above_valence_band_eV": null, "below_conduction_band_eV": null}]}, "ground_state": {"method": "r²SCAN", "program": "our DFT code", "energy_above_hull_meV_per_atom": 0, "magnetic_order": "none"}, "notes_on_the_results": {"notes": ["VASP then ran HSE06 on two of the defect's structures and on the perfect cell, with the atoms held. Those are the states that were stable in r²SCAN or might become so, and the hybrid hasn't tested any other charge. The valence-band top is the perfect cell's highest level, moved by HSE06's own step from its k-point to the true top, and the gap of 1.2 eV is HSE06's by our DFT code. These values leave out spin–orbit coupling, which narrows the ground state's gap by 0.07 eV. The step from the perfect cell's highest filled level to the valence-band top is 0.78 eV, by two HSE06 runs in our DFT code on r²SCAN's structures: the perfect supercell at its one k-point, and the crystal's own cell on a k-mesh. Having only one k-point shifts that level, usually downwards through the exact exchange, and counting the step from it cancels that error.", "A carrier is widely spread in the hybrid. In so small a cell its exchange with itself and the size correction then make its level too deep, so that isn't settled.", "As the Fermi level rises through the gap, the defect's charge goes from +1 to 0. (+1/0) isn't settled, and came out 1.03 eV above the valence-band top and 0.20 eV below the conduction-band bottom. No negative state was found to be stable in the gap.", "Counting from the valence-band top, the study from r²SCAN's energies, in the same gap, has (+1/0) shallow, about 0.04 eV from the conduction-band bottom by a hydrogen-like model.", "At a charge of +1, it has 2 Pt at 1.68 Å. At a charge of 0, with one unpaired electron and 55% of the atoms' spin on six Pt, it has 2 Pt at 1.69 Å.", "At a charge of 0 a carrier has a wide orbital, which in so small a cell gains up to 0.15 eV too much by exchange with itself, so it may be bound that much less."]}, "run_times": {"this_property": ["Our DFT code, r²SCAN single point (10 atoms, 105 k-points): 8 s on 4 vCPUs (AMD EPYC).", "Our DFT code, HSE06 single point with band energies (10 atoms, 150 k-points, bands at 4 k-points): 80 s on 16 vCPUs (AMD EPYC).", "Our DFT code, r²SCAN single point with band energies (10 atoms, 150 k-points, bands at 4 k-points): 10 s on 4 vCPUs (AMD EPYC).", "Our DFT code, r²SCAN DFPT Γ-point phonons, permittivity and Born charges with their ground state (10 atoms, 336 k-points, 1,344-point k-mesh for the density and further k-points of its own for the field's response): 2.2 min on 16 vCPUs (AMD EPYC).", "pydefect, finite-size charge corrections, 14 runs: 2 to 3 s each on 4 vCPUs, summing to 29 s.", "Our DFT code, HSE06 single point of the perfect supercell for the step to the valence-band top (80 atoms, 1 k-point): 67 s on 16 vCPUs (Intel Xeon).", "Our DFT code, HSE06 single point with band edges for the step to the valence-band top (10 atoms, 200 k-points): 11 s on 16 vCPUs (Intel Xeon).", "Its runs, timed or not, include those on the perfect crystal, and the semilocal search for the defect's structures."]}}